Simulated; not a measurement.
{"formula": "MgFeAlO4", "space_group": "P4_122", "property": "magnetic ordering temperature, exchange couplings and magnons", "method": {"name": "r²SCAN+U (U = 2.5 eV on Fe) fit to collinear orders' energies, with a classical Monte Carlo", "program": "The DFT code and UppASD 6.0.2", "known_error": "On oxides and fluorides with a U it was mostly too low, and came within a quarter of the measured ordering temperature for 7 of 9 in our first test but only 1 of 11 in a second, where it gave 0.1 to 2 times the measured one, and it was far too high for a ferromagnetic iodide."}, "notes": ["These values belong to the calculated collinear order, which may well not be the real one, and another order would have others.", "The couplings are from the energies of collinear orders, with the relaxed crystal held. 14 runs were made, in cells of up to 56 atoms. The k-meshes have 16 to 36 points.", "The model leaves out anisotropy, which can hold a collinear order against a small gain.", "The Curie–Weiss temperature is much rougher than an ordering temperature, and can have the wrong sign where couplings compete.", "A coupling's neighbours are the number of such pairs that an atom of its first site has, on average.", "With the same couplings, quantum spins S would have mean-field and Curie–Weiss temperatures (S + 1)/S times as large as these classical ones.", "With a U the couplings and magnons may still be too strong. Classical spins order too low, which can hide that in the temperature.", "The remaining notes are on the crystal's structure and ground state.", "In our tests on oxides, the gap in r²SCAN with a U missed measured ones by 0.5 eV on average, and was about as often too wide as too narrow.", "r²SCAN+U can choose the wrong magnetic order, or give one to a crystal that really has none."], "caution": "Some of these results are doubtful; see the notes after them.", "values": {"neel_temperature_K": null, "mean_field_temperature_K": null, "curie_weiss_temperature_K": -108, "model_keeps_the_order": false, "magnon_bandwidth_meV": null, "mean_spins_with_what_they_induce_μB": {"Fe": 5.0}, "chief_couplings": [{"pair": "Fe–Fe", "distance_Å": 3.54, "neighbours": 2, "spins": "half opposed", "J_meV": -1.55}, {"pair": "Fe–Fe", "distance_Å": 3.58, "neighbours": 2, "spins": "half opposed", "J_meV": -1.01}, {"pair": "Fe–Fe", "distance_Å": 5.78, "neighbours": 2, "spins": "opposed", "J_meV": -3.14}, {"pair": "Fe–Fe", "distance_Å": 5.8, "neighbours": 4, "spins": "opposed", "J_meV": -1.84}, {"pair": "Fe–Fe", "distance_Å": 5.82, "neighbours": 4, "spins": "parallel", "J_meV": -1.88}, {"pair": "Fe–Fe", "distance_Å": 5.82, "neighbours": 2, "spins": "opposed", "J_meV": -0.86}]}, "structure": {"cell": {"a": 5.823, "c": 8.172}, "sites": [["Mg", "4a", 0, 0.2509, 0], ["Fe", "4c", 0.2522, 0.2522, 0.375], ["Al", "4b", 0.5, 0.2506, 0], ["O", "8d", 0.0231, 0.266, 0.7481], ["O", "8d", 0.2654, 0.4846, 0.9834]], "relaxed_in": "r²SCAN+U (U = 2.5 eV on Fe)", "starting_structure": "a calculated one from the Open Quantum Materials Database"}, "ground_state": {"method": "r²SCAN+U", "program": "dft", "energy_above_hull_meV_per_atom": 16, "magnetic_order": "antiferromagnetic"}, "notes_on_the_results": {"notes": ["They are fitted to E = −Σ J e·e over pairs of unit vectors, so a positive J favours parallel spins. There are 7 couplings, out to 6.8 Å, which take in those of longer bonds. Of the couplings, 1 is too small to tell from none, and taken as none. The fit misses the energies by 0.02 meV per spin, where those energies span 18 meV per spin.", "All of one atom's couplings add up to: Fe +7.85 meV. In such a sum each counts as positive where it favours this order. In the model, parallel spins lie 18 meV per spin above this order, with the structure held.", "Cooled in UppASD, the model ends in a spiral or canted state, 0.54 meV per spin below this order. That gain is 12.1% of the cooled state's energy. In that state the Fe–Fe pairs at 5.80 Å that are opposed in this order have a mean cosine of −0.36, and the Fe–Fe pairs at 5.82 Å that are parallel in this order have a mean cosine of −0.65.", "In a classical Monte Carlo (UppASD) the cooled state orders at 11 K, against 35 K in mean field. Since that state isn't the collinear order that was calculated, neither of its temperatures is given as a value."]}, "run_times": {"this_property": ["r²SCAN+U single point, 12 runs (spin-polarised): from 11 s (28 atoms, 36 k-points) to 18 s (56 atoms, 16 k-points) on 16 vCPUs (AMD EPYC), summing to 3.0 min.", "r²SCAN+U single point, 2 runs (28 atoms, 36 k-points, spin-polarised): 25 to 44 s each on 4 vCPUs (AMD EPYC).", "UppASD, classical Heisenberg Monte Carlo temperature scan with the model's ground state (4 spins and 32 couplings per cell, supercells of some thousands of spins): 45 s on 16 vCPUs (AMD EPYC).", "Together these used 65 vCPU-minutes."]}}